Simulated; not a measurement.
{"material": "amorphous Mg₂Nd₂O₅ on GaAs", "family": "amorphous insulators on silicon, germanium and other cubic channels", "design": {"channel": "GaAs", "host": "Mg", "guest": "Nd", "share": 0.5, "nitrogen": 0}, "what": "one periodic stack of amorphous Mg₂Nd₂O₅ and GaAs(001), with two interfaces", "formula": "Ga48Mg30Nd30As40O87", "method": "A stack is periodic, with two abrupt interfaces on GaAs(001), and has no native oxide, interlayer, hydrogen or fixed charge. Both of the channel's faces end in Ga. The insulator has just enough extra anions to take the electrons of the faces' cut bonds. The insulator was melted and quenched between the faces by the learned potential PET-MAD, with every mass set to 25 u, under restraints that keep the channel whole, its back bonds free of anions, the anions apart and the film unpolarised. Then r²SCAN relaxed it for up to about eight steps at one k-point, with the channel's inner planes held, and lined up the two sides by the potentials at their atoms. The insulator's edges are medians over 6 cells of the glass alone, which PET-MAD quenched and r²SCAN relaxed. They are from PBE0 with 1/ε∞ of exact exchange, in one snapshot of PET-MAD's zero-point and 300 K vibrations. The channel's edges are HSE06's at r²SCAN's lattice, with the valence edge raised as spin–orbit coupling raises r²SCAN's. The code is our DFT code, but for the channel's lattice and spin–orbit shift and the glass's ε∞, which are VASP's.", "check_against_measurements": {"summary": "This method failed its check, against internal photoemission from one group on 12 channels and photoemission from seven groups on silicon. Between channels, a change in the insulator's conduction edge over the channel's valence edge was 0.68 eV off (root mean square), where 0.5 was allowed and predicting no change gives 0.70. A change of insulator was 0.69 eV off for electrons, against 0.64, and 0.87 for holes, against 0.92. Without silica, both were about twice as far off as predicting no change. Against internal photoemission, the conduction edges of insulators other than silica lay 0.5 eV too low on silicon, on average, and 0.5 eV too high on germanium. Barriers for holes were 0.7 eV too high on average, and Al₂O₃'s and HfO₂'s on silicon 0.9 to 2.3 eV too high. Nine of the alloy channels weren't compared, SiGe among them. The channel's gap, which the barrier for electrons subtracts, is unchecked, as are the density, the permittivity and the bonds.", "properties": {}}, "known_limit": "Where our DFT code holds a lanthanide's 4f shell in the core, it uses pslibrary's PAW files with an added f projector. That projector was set by agreement with VASP, so a repeat in VASP isn't wholly independent.", "caveats": ["The potential feels no long-range field, and it sets where the ions near the interface end up, and so the interface's dipole. Melting eight pairs again in r²SCAN moved their mean barriers by up to 0.7 eV, and the standard errors leave that out.", "A stack has a gap if r²SCAN gives it over 0.3 eV at its one k-point. The others are averaged in, and the mean is unsound if they are the majority.", "The learned potential treated Nd as La. DFT has Nd with its 4f shell in the core, so the edges leave out any 4f levels.", "By our own rule, a cell is partly crystallised if its cations' strongest Bragg peak is over half a perfect crystal's. Glassy ones have 0.15 to 0.4 of it, and some lie between.", "The hybrid's gaps of these glasses can miss those of real films by about 2 eV either way. Silica's is 9.9 eV against a measured 8.9 (Afanas'ev and Stesmans, 2000)."], "this_stack": {"electron_barrier_ev": 2.059, "hole_barrier_ev": 1.943, "r2scan_gap_at_one_k_point_ev": 1.67}, "mean_of_all_stacks": {"electron_barrier_ev": 1.772, "hole_barrier_ev": 2.231, "percent_with_a_gap": 90.0}, "partly_crystallised": false, "strongest_bragg_peak_of_the_cations": 0.256, "mean_atom_of_the_channel_faces": {"bonds_to_insulator_anions": 1.938, "bonds_to_insulator_cations": 0.188, "bonds_along_the_face": 0.0, "share_with_under_four_bonds": 0.062}, "largest_force_left_ev_angstrom": 0.197, "quench_ps": 13.8, "structure_from_learned_potential": {"lattice_angstrom": [[11.336, 0.0, 0.0], [0.0, 11.336, 0.0], [0.0, 0.0, 32.62]], "sites_fractional": [["Ga", 0.0536, 0.0342, 0.4445], ["Ga", 0.2537, 0.2497, 0.4256], ["Ga", 0.033, 0.4917, 0.4375], ["Ga", 0.2459, 0.721, 0.4318], ["Ga", 0.5133, 0.0203, 0.4349], ["Ga", 0.7279, 0.2305, 0.4441], ["Ga", 0.4643, 0.4542, 0.431], ["Ga", 0.738, 0.7405, 0.4402], ["As", 0.1246, 0.3737, 0.3852], ["As", 0.3819, 0.1217, 0.3872], ["As", 0.1331, 0.8783, 0.3955], ["As", 0.3801, 0.6139, 0.3889], ["As", 0.6262, 0.3634, 0.3934], ["As", 0.8819, 0.1234, 0.4011], ["As", 0.6269, 0.8743, 0.3952], ["As", 0.8775, 0.6184, 0.3993], ["Ga", 0.9917, 0.2449, 0.3487], ["Ga", 0.2505, 0.9969, 0.3473], ["Ga", 0.9995, 0.7527, 0.3512], ["Ga", 0.2498, 0.5004, 0.3449], ["Ga", 0.5022, 0.2505, 0.346], ["Ga", 0.7574, 0.0023, 0.3511], ["Ga", 0.5024, 0.7506, 0.3479], ["Ga", 0.7492, 0.4999, 0.3504], ["As", 0.125, 0.125, 0.3041], ["As", 0.375, 0.375, 0.3041], ["As", 0.125, 0.625, 0.3041], ["As", 0.375, 0.875, 0.3041], ["As", 0.625, 0.125, 0.3041], ["As", 0.875, 0.375, 0.3041], ["As", 0.625, 0.625, 0.3041], ["As", 0.875, 0.875, 0.3041], ["Ga", 0.0, 0.0, 0.2607], ["Ga", 0.25, 0.25, 0.2607], ["Ga", 0.0, 0.5, 0.2607], ["Ga", 0.25, 0.75, 0.2607], ["Ga", 0.5, 0.0, 0.2607], ["Ga", 0.75, 0.25, 0.2607], ["Ga", 0.5, 0.5, 0.2607], ["Ga", 0.75, 0.75, 0.2607], ["As", 0.125, 0.375, 0.2172], ["As", 0.375, 0.125, 0.2172], ["As", 0.125, 0.875, 0.2172], ["As", 0.375, 0.625, 0.2172], ["As", 0.625, 0.375, 0.2172], ["As", 0.875, 0.125, 0.2172], ["As", 0.625, 0.875, 0.2172], ["As", 0.875, 0.625, 0.2172], ["Ga", 0.0, 0.25, 0.1738], ["Ga", 0.25, 0.0, 0.1738], ["Ga", 0.0, 0.75, 0.1738], ["Ga", 0.25, 0.5, 0.1738], ["Ga", 0.5, 0.25, 0.1738], ["Ga", 0.75, 0.0, 0.1738], ["Ga", 0.5, 0.75, 0.1738], ["Ga", 0.75, 0.5, 0.1738], ["As", 0.125, 0.125, 0.1303], ["As", 0.375, 0.375, 0.1303], ["As", 0.125, 0.625, 0.1303], ["As", 0.375, 0.875, 0.1303], ["As", 0.625, 0.125, 0.1303], ["As", 0.875, 0.375, 0.1303], ["As", 0.625, 0.625, 0.1303], ["As", 0.875, 0.875, 0.1303], ["Ga", 0.007, 0.9955, 0.0853], ["Ga", 0.2566, 0.2444, 0.0857], ["Ga", 0.0058, 0.4927, 0.0886], ["Ga", 0.2485, 0.7529, 0.0872], ["Ga", 0.5033, 0.0004, 0.0848], ["Ga", 0.7558, 0.2466, 0.0881], ["Ga", 0.5028, 0.5003, 0.0867], ["Ga", 0.7527, 0.7482, 0.0877], ["As", 0.1342, 0.3742, 0.0444], ["As", 0.3766, 0.1197, 0.0369], ["As", 0.1289, 0.8664, 0.038], ["As", 0.3894, 0.6433, 0.0443], ["As", 0.6295, 0.3674, 0.0426], ["As", 0.8917, 0.1356, 0.0442], ["As", 0.6466, 0.8832, 0.0431], ["As", 0.8807, 0.6186, 0.0471], ["Ga", 0.0063, 0.2668, 0.9968], ["Ga", 0.2808, 0.9641, 0.9917], ["Ga", 0.0164, 0.7083, 0.9986], ["Ga", 0.2428, 0.5262, 0.0088], ["Ga", 0.5335, 0.2174, 0.9959], ["Ga", 0.7704, 0.0186, 0.9997], ["Ga", 0.5065, 0.7863, 0.9989], ["Ga", 0.7832, 0.4755, 0.004], ["Mg", 0.1403, 0.4555, 0.6732], ["O", 0.0634, 0.1535, 0.5461], ["O", 0.7611, 0.6354, 0.7477], ["Nd", 0.4541, 0.2957, 0.8721], ["Nd", 0.0784, 0.747, 0.51], ["Mg", 0.5154, 0.966, 0.7019], ["O", 0.0107, 0.4763, 0.7156], ["Nd", 0.3292, 0.9522, 0.6084], ["Mg", 0.7497, 0.7188, 0.9382], ["O", 0.6972, 0.5214, 0.5393], ["Nd", 0.6179, 0.0414, 0.8299], ["Mg", 0.1528, 0.2297, 0.5908], ["O", 0.8117, 0.9306, 0.8273], ["O", 0.0434, 0.5206, 0.6268], ["Nd", 0.2937, 0.1317, 0.7846], ["O", 0.4903, 0.7737, 0.7105], ["Nd", 0.5675, 0.1404, 0.6091], ["O", 0.2682, 0.4078, 0.8812], ["Mg", 0.2217, 0.5334, 0.9238], ["O", 0.4666, 0.8965, 0.8431], ["Nd", 0.3078, 0.9863, 0.8811], ["O", 0.2058, 0.3614, 0.5516], ["Mg", 0.5962, 0.7655, 0.653], ["Mg", 0.0848, 0.9876, 0.5442], ["O", 0.7203, 0.019, 0.5765], ["Mg", 0.4986, 0.1119, 0.5136], ["Mg", 0.5717, 0.6397, 0.5162], ["O", 0.6681, 0.8845, 0.9097], ["O", 0.8006, 0.5023, 0.823], ["O", 0.7431, 0.8119, 0.6874], ["O", 0.0405, 0.2042, 0.9463], ["Mg", 0.7163, 0.4954, 0.8791], ["Nd", 0.2587, 0.5464, 0.8331], ["O", 0.9254, 0.7079, 0.9506], ["O", 0.7472, 0.6713, 0.8804], ["Mg", 0.3809, 0.3318, 0.5775], ["O", 0.2281, 0.8935, 0.5519], ["O", 0.531, 0.9207, 0.6375], ["Mg", 0.864, 0.4493, 0.5168], ["Mg", 0.0292, 0.0318, 0.9403], ["O", 0.2285, 0.1591, 0.8559], ["Nd", 0.9096, 0.3386, 0.6374], ["O", 0.7337, 0.296, 0.7738], ["Nd", 0.0142, 0.0033, 0.8179], ["O", 0.4727, 0.174, 0.8131], ["O", 0.9964, 0.8584, 0.577], ["Mg", 0.3481, 0.6841, 0.6912], ["O", 0.4093, 0.4572, 0.8013], ["O", 0.3404, 0.3628, 0.4552], ["Mg", 0.79, 0.6775, 0.5476], ["O", 0.6109, 0.1296, 0.464], ["O", 0.1945, 0.0369, 0.6625], ["O", 0.5168, 0.6106, 0.6427], ["O", 0.4249, 0.9034, 0.9696], ["Nd", 0.6781, 0.2763, 0.7076], ["O", 0.7194, 0.757, 0.5968], ["Nd", 0.6272, 0.4607, 0.6035], ["Mg", 0.5577, 0.9928, 0.9369], ["O", 0.8808, 0.385, 0.888], ["Mg", 0.6394, 0.7623, 0.7399], ["O", 0.759, 0.3134, 0.4929], ["Nd", 0.8099, 0.7283, 0.8143], ["Nd", 0.3018, 0.5209, 0.5093], ["O", 0.5443, 0.3, 0.9472], ["Nd", 0.0672, 0.6417, 0.7562], ["O", 0.5338, 0.5266, 0.8902], ["O", 0.4702, 0.342, 0.6341], ["O", 0.2487, 0.2879, 0.7398], ["O", 0.3013, 0.5092, 0.6939], ["Mg", 0.375, 0.8645, 0.517], ["O", 0.5823, 0.7018, 0.8012], ["O", 0.5793, 0.7034, 0.9582], ["O", 0.2519, 0.7185, 0.7469], ["O", 0.7454, 0.5229, 0.9499], ["O", 0.0223, 0.9469, 0.4901], ["O", 0.5114, 0.5114, 0.4818], ["Nd", 0.0175, 0.2931, 0.755], ["O", 0.8894, 0.2071, 0.7011], ["Nd", 0.8308, 0.9692, 0.7312], ["O", 0.9, 0.3817, 0.9798], ["O", 0.3181, 0.1755, 0.6036], ["O", 0.3572, 0.9926, 0.7332], ["O", 0.0613, 0.5278, 0.8982], ["Mg", 0.4074, 0.6546, 0.5953], ["O", 0.724, 0.2714, 0.6065], ["O", 0.3217, 0.4645, 0.9651], ["O", 0.5242, 0.4144, 0.7241], ["O", 0.4755, 0.0047, 0.5605], ["Mg", 0.8045, 0.2983, 0.8314], ["O", 0.1489, 0.1658, 0.4594], ["O", 0.9665, 0.8477, 0.763], ["O", 0.268, 0.6796, 0.8893], ["O", 0.2267, 0.937, 0.8137], ["Nd", 0.402, 0.833, 0.7783], ["O", 0.5388, 0.1348, 0.6848], ["Nd", 0.6206, 0.485, 0.7858], ["O", 0.1382, 0.6166, 0.9768], ["O", 0.046, 0.7191, 0.6883], ["Mg", 0.9233, 0.5009, 0.9337], ["O", 0.7683, 0.1235, 0.8747], ["Mg", 0.459, 0.4724, 0.6723], ["Mg", 0.3585, 0.4199, 0.7452], ["Mg", 0.0281, 0.1178, 0.666], ["Mg", 0.1093, 0.2734, 0.5064], ["Nd", 0.8492, 0.1747, 0.5521], ["Mg", 0.0606, 0.4864, 0.565], ["Nd", 0.1064, 0.7158, 0.6171], ["O", 0.1329, 0.6117, 0.4546], ["Nd", 0.0891, 0.2921, 0.8789], ["Nd", 0.1413, 0.9118, 0.7162], ["O", 0.4824, 0.7544, 0.5514], ["Nd", 0.0717, 0.7463, 0.8968], ["Nd", 0.7531, 0.2481, 0.925], ["O", 0.3, 0.7463, 0.6363], ["O", 0.6553, 0.3334, 0.8644], ["O", 0.9349, 0.1297, 0.6155], ["O", 0.9624, 0.9619, 0.6807], ["Mg", 0.964, 0.5113, 0.8449], ["O", 0.5184, 0.2655, 0.5444], ["O", 0.0027, 0.9461, 0.8878], ["Nd", 0.8511, 0.6221, 0.6859], ["O", 0.9303, 0.3643, 0.5661], ["Nd", 0.3192, 0.2023, 0.6754], ["O", 0.0821, 0.0852, 0.7537], ["O", 0.7109, 0.732, 0.4943], ["O", 0.4774, 0.0911, 0.8969], ["O", 0.011, 0.6806, 0.8315], ["O", 0.0148, 0.4097, 0.4856], ["O", 0.1928, 0.9747, 0.9453], ["O", 0.431, 0.5033, 0.5656], ["Nd", 0.5186, 0.5031, 0.9589], ["O", 0.2966, 0.7377, 0.485], ["O", 0.6282, 0.939, 0.7543], ["O", 0.1229, 0.2828, 0.6525], ["O", 0.941, 0.6069, 0.5367], ["Nd", 0.5435, 0.7317, 0.8775], ["Mg", 0.5955, 0.8802, 0.5741], ["Nd", 0.8487, 0.9219, 0.6197], ["O", 0.0897, 0.453, 0.8065], ["Mg", 0.6044, 0.3844, 0.5106], ["O", 0.1799, 0.6204, 0.5573], ["O", 0.7514, 0.4547, 0.6655], ["O", 0.4274, 0.9858, 0.4794], ["Mg", 0.8194, 0.9643, 0.8934], ["O", 0.8612, 0.0033, 0.9541], ["O", 0.64, 0.1007, 0.9767], ["O", 0.968, 0.2199, 0.8216]]}, "structure_after_r2scan": {"lattice_angstrom": [[11.336, 0.0, 0.0], [0.0, 11.336, 0.0], [0.0, 0.0, 32.62]], "sites_fractional": [["Ga", 0.0498, 0.0317, 0.4447], ["Ga", 0.2464, 0.2513, 0.4266], ["Ga", 0.0226, 0.496, 0.4365], ["Ga", 0.2382, 0.7199, 0.4326], ["Ga", 0.5074, 0.0195, 0.4357], ["Ga", 0.7198, 0.2321, 0.446], ["Ga", 0.4577, 0.4578, 0.4315], ["Ga", 0.7338, 0.741, 0.4387], ["As", 0.1205, 0.3761, 0.3853], ["As", 0.3771, 0.1235, 0.3882], ["As", 0.1313, 0.8791, 0.3948], ["As", 0.3747, 0.6163, 0.389], ["As", 0.6214, 0.3654, 0.3942], ["As", 0.8771, 0.1252, 0.402], ["As", 0.6229, 0.8761, 0.3946], ["As", 0.8732, 0.6208, 0.3976], ["Ga", 0.9899, 0.244, 0.3495], ["Ga", 0.25, 0.9968, 0.3475], ["Ga", 0.9991, 0.7532, 0.3512], ["Ga", 0.2482, 0.499, 0.3451], ["Ga", 0.5006, 0.2495, 0.3469], ["Ga", 0.7567, 0.003, 0.3518], ["Ga", 0.5007, 0.7499, 0.3484], ["Ga", 0.7467, 0.4984, 0.3506], ["As", 0.125, 0.125, 0.3041], ["As", 0.375, 0.375, 0.3041], ["As", 0.125, 0.625, 0.3041], ["As", 0.375, 0.875, 0.3041], ["As", 0.625, 0.125, 0.3041], ["As", 0.875, 0.375, 0.3041], ["As", 0.625, 0.625, 0.3041], ["As", 0.875, 0.875, 0.3041], ["Ga", 0.0, 0.0, 0.2607], ["Ga", 0.25, 0.25, 0.2607], ["Ga", 0.0, 0.5, 0.2607], ["Ga", 0.25, 0.75, 0.2607], ["Ga", 0.5, 0.0, 0.2607], ["Ga", 0.75, 0.25, 0.2607], ["Ga", 0.5, 0.5, 0.2607], ["Ga", 0.75, 0.75, 0.2607], ["As", 0.125, 0.375, 0.2172], ["As", 0.375, 0.125, 0.2172], ["As", 0.125, 0.875, 0.2172], ["As", 0.375, 0.625, 0.2172], ["As", 0.625, 0.375, 0.2172], ["As", 0.875, 0.125, 0.2172], ["As", 0.625, 0.875, 0.2172], ["As", 0.875, 0.625, 0.2172], ["Ga", 0.0, 0.25, 0.1738], ["Ga", 0.25, 0.0, 0.1738], ["Ga", 0.0, 0.75, 0.1738], ["Ga", 0.25, 0.5, 0.1738], ["Ga", 0.5, 0.25, 0.1738], ["Ga", 0.75, 0.0, 0.1738], ["Ga", 0.5, 0.75, 0.1738], ["Ga", 0.75, 0.5, 0.1738], ["As", 0.125, 0.125, 0.1303], ["As", 0.375, 0.375, 0.1303], ["As", 0.125, 0.625, 0.1303], ["As", 0.375, 0.875, 0.1303], ["As", 0.625, 0.125, 0.1303], ["As", 0.875, 0.375, 0.1303], ["As", 0.625, 0.625, 0.1303], ["As", 0.875, 0.875, 0.1303], ["Ga", 0.0041, 0.9965, 0.0849], ["Ga", 0.2528, 0.2462, 0.0842], ["Ga", 0.0036, 0.4935, 0.0879], ["Ga", 0.2465, 0.7552, 0.0869], ["Ga", 0.4982, 0.0044, 0.0834], ["Ga", 0.7536, 0.2473, 0.0871], ["Ga", 0.4989, 0.5028, 0.0867], ["Ga", 0.7493, 0.7506, 0.0867], ["As", 0.1259, 0.373, 0.0418], ["As", 0.3645, 0.118, 0.0342], ["As", 0.1225, 0.8663, 0.0377], ["As", 0.3836, 0.6433, 0.0434], ["As", 0.6177, 0.3649, 0.0427], ["As", 0.8846, 0.1303, 0.0418], ["As", 0.6396, 0.8855, 0.0408], ["As", 0.8739, 0.6158, 0.0461], ["Ga", 0.9961, 0.2603, 0.9936], ["Ga", 0.2602, 0.96, 0.9864], ["Ga", 0.0071, 0.7131, 0.9985], ["Ga", 0.234, 0.5291, 0.0074], ["Ga", 0.517, 0.2232, 0.9938], ["Ga", 0.7527, 0.0259, 0.9951], ["Ga", 0.4937, 0.7897, 0.9979], ["Ga", 0.7721, 0.4681, 0.0054], ["Mg", 0.1172, 0.4734, 0.676], ["O", 0.0336, 0.1518, 0.5422], ["O", 0.7765, 0.7042, 0.7484], ["Nd", 0.4295, 0.2966, 0.8754], ["Nd", 0.0812, 0.7463, 0.512], ["Mg", 0.4969, 0.991, 0.7025], ["O", 0.9888, 0.5058, 0.7182], ["Nd", 0.3068, 0.9647, 0.6087], ["Mg", 0.7438, 0.7023, 0.9431], ["O", 0.6853, 0.5251, 0.541], ["Nd", 0.5857, 0.0269, 0.8281], ["Mg", 0.1076, 0.2216, 0.5934], ["O", 0.7847, 0.9433, 0.8165], ["O", 0.0183, 0.5382, 0.6283], ["Nd", 0.266, 0.1481, 0.7817], ["O", 0.4629, 0.7593, 0.7137], ["Nd", 0.5505, 0.1508, 0.6111], ["O", 0.2419, 0.4006, 0.8814], ["Mg", 0.1984, 0.5335, 0.9236], ["O", 0.4262, 0.8908, 0.8415], ["Nd", 0.2757, 0.9947, 0.8751], ["O", 0.1882, 0.367, 0.5479], ["Mg", 0.5532, 0.7716, 0.6588], ["Mg", 0.0634, 0.9869, 0.5434], ["O", 0.7036, 0.0334, 0.5822], ["Mg", 0.4873, 0.113, 0.5151], ["Mg", 0.5603, 0.6443, 0.5174], ["O", 0.6248, 0.9188, 0.8934], ["O", 0.774, 0.5218, 0.8229], ["O", 0.7169, 0.8145, 0.6791], ["O", 0.0288, 0.2065, 0.9414], ["Mg", 0.6944, 0.502, 0.8788], ["Nd", 0.2272, 0.5398, 0.8343], ["O", 0.9143, 0.7376, 0.9525], ["O", 0.7275, 0.682, 0.8848], ["Mg", 0.3558, 0.3313, 0.5777], ["O", 0.2115, 0.8959, 0.5518], ["O", 0.4969, 0.9305, 0.6412], ["Mg", 0.8547, 0.4537, 0.5172], ["Mg", 0.0066, 0.0329, 0.9337], ["O", 0.1669, 0.147, 0.8484], ["Nd", 0.8919, 0.362, 0.6367], ["O", 0.7046, 0.3068, 0.7736], ["Nd", 0.9972, 0.0215, 0.8136], ["O", 0.4348, 0.1659, 0.8192], ["O", 0.9791, 0.8648, 0.579], ["Mg", 0.3137, 0.6954, 0.692], ["O", 0.3798, 0.4564, 0.8027], ["O", 0.3328, 0.3671, 0.4544], ["Mg", 0.7848, 0.6849, 0.5458], ["O", 0.6024, 0.1298, 0.4639], ["O", 0.162, 0.0505, 0.6593], ["O", 0.4915, 0.6175, 0.6394], ["O", 0.4061, 0.8997, 0.9678], ["Nd", 0.6654, 0.2999, 0.7062], ["O", 0.7141, 0.7723, 0.5912], ["Nd", 0.6014, 0.4697, 0.6035], ["Mg", 0.5238, 0.0018, 0.9341], ["O", 0.8502, 0.3797, 0.8865], ["Mg", 0.6002, 0.752, 0.7487], ["O", 0.7459, 0.3129, 0.4951], ["Nd", 0.7878, 0.7339, 0.8198], ["Nd", 0.2928, 0.5176, 0.5096], ["O", 0.5373, 0.3095, 0.9452], ["Nd", 0.0349, 0.6728, 0.7567], ["O", 0.5135, 0.5355, 0.8914], ["O", 0.4465, 0.3476, 0.6356], ["O", 0.2258, 0.3051, 0.7385], ["O", 0.2798, 0.5224, 0.6942], ["Mg", 0.3628, 0.8673, 0.5185], ["O", 0.5732, 0.6938, 0.8058], ["O", 0.5702, 0.7142, 0.9559], ["O", 0.216, 0.7464, 0.7417], ["O", 0.7359, 0.5253, 0.952], ["O", 0.0195, 0.9342, 0.4876], ["O", 0.4996, 0.5142, 0.4825], ["Nd", 0.996, 0.3107, 0.755], ["O", 0.874, 0.2563, 0.6995], ["Nd", 0.7951, 0.9248, 0.7345], ["O", 0.8762, 0.3646, 0.9786], ["O", 0.2895, 0.1796, 0.6029], ["O", 0.334, 0.0177, 0.7294], ["O", 0.0327, 0.528, 0.8988], ["Mg", 0.3753, 0.6587, 0.593], ["O", 0.7073, 0.2868, 0.6072], ["O", 0.3132, 0.4736, 0.9626], ["O", 0.5082, 0.4326, 0.7261], ["O", 0.4598, 0.0107, 0.5626], ["Mg", 0.7715, 0.28, 0.8302], ["O", 0.14, 0.1665, 0.459], ["O", 0.9705, 0.8671, 0.7644], ["O", 0.2365, 0.6788, 0.8869], ["O", 0.2037, 0.9507, 0.8044], ["Nd", 0.3651, 0.8559, 0.7741], ["O", 0.5527, 0.1456, 0.6844], ["Nd", 0.5873, 0.4666, 0.7945], ["O", 0.1237, 0.6163, 0.9764], ["O", 0.0099, 0.7499, 0.6843], ["Mg", 0.9031, 0.4783, 0.933], ["O", 0.7331, 0.1353, 0.8674], ["Mg", 0.4385, 0.485, 0.6732], ["Mg", 0.3385, 0.4331, 0.745], ["Mg", 0.9903, 0.1389, 0.6724], ["Mg", 0.0869, 0.2765, 0.506], ["Nd", 0.8295, 0.1884, 0.5567], ["Mg", 0.054, 0.4941, 0.567], ["Nd", 0.0876, 0.7286, 0.617], ["O", 0.124, 0.6129, 0.4555], ["Nd", 0.0592, 0.2973, 0.8737], ["Nd", 0.1109, 0.9328, 0.7146], ["O", 0.4682, 0.7581, 0.5521], ["Nd", 0.0467, 0.7478, 0.896], ["Nd", 0.7311, 0.2425, 0.9233], ["O", 0.2757, 0.7625, 0.6368], ["O", 0.6212, 0.3486, 0.8582], ["O", 0.9359, 0.1601, 0.6163], ["O", 0.9163, 0.9883, 0.6851], ["Mg", 0.9349, 0.5141, 0.8442], ["O", 0.5023, 0.2673, 0.5456], ["O", 0.9731, 0.9432, 0.8818], ["Nd", 0.8328, 0.639, 0.6836], ["O", 0.9255, 0.3718, 0.5655], ["Nd", 0.2799, 0.2148, 0.6734], ["O", 0.0655, 0.1128, 0.7488], ["O", 0.7007, 0.728, 0.4915], ["O", 0.4218, 0.1047, 0.9029], ["O", 0.9887, 0.6814, 0.8308], ["O", 0.992, 0.4064, 0.481], ["O", 0.1681, 0.9622, 0.9397], ["O", 0.4156, 0.5036, 0.5644], ["Nd", 0.5073, 0.5124, 0.9578], ["O", 0.2883, 0.7358, 0.4859], ["O", 0.5819, 0.9343, 0.7566], ["O", 0.1054, 0.3065, 0.6536], ["O", 0.9372, 0.6122, 0.5346], ["Nd", 0.5234, 0.7388, 0.8771], ["Mg", 0.5787, 0.8849, 0.5765], ["Nd", 0.8278, 0.9251, 0.6218], ["O", 0.0632, 0.4422, 0.8115], ["Mg", 0.5915, 0.3873, 0.513], ["O", 0.1801, 0.6255, 0.561], ["O", 0.73, 0.4751, 0.6632], ["O", 0.4206, 0.9846, 0.4798], ["Mg", 0.7924, 0.9772, 0.8859], ["O", 0.8307, 0.0336, 0.9455], ["O", 0.6185, 0.1044, 0.9735], ["O", 0.9369, 0.224, 0.818]]}, "definitions": "The barrier for holes is the channel's valence edge less the insulator's, and that for electrons is the insulator's conduction edge less the channel's. By our own rule, the glass's valence edge passes over one filled level for every 20 anions, which in oxides usually puts it 0.2 to 0.7 eV under the highest, and with nitrogen can put it further. Its conduction edge passes over up to as many empty levels that are spread over fewer than ten atoms.", "run_times": ["r²SCAN and HSE06 on the channel's crystal in our DFT code (8 atoms): 46 s on 16 vCPUs (Intel Xeon).", "melt, quench and vibrations of the glass with PET-MAD, 6 runs (108 atoms): 1,228 to 2,062 s each on 4 vCPUs (AMD EPYC, Intel Xeon).", "r²SCAN relaxation of the glass in our DFT code, 6 runs (108 atoms): 171 to 742 s each on 16 vCPUs (AMD EPYC, Intel Xeon).", "levels of the glass in our DFT code, once with HSE06 and twice with dielectric-dependent PBE0, 6 runs (108 atoms): 230 to 869 s each on 16 vCPUs (AMD EPYC, Intel Xeon).", "melt and quench of the insulator on the channel with PET-MAD, 10 runs (235 atoms): 1,196 to 2,361 s each on 16 vCPUs (AMD EPYC).", "r²SCAN relaxation of the stack in our DFT code, 10 runs (235 atoms): 392 to 679 s each on 16 vCPUs (AMD EPYC, Intel Xeon)."]}